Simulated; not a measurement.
{"material": "amorphous Y₅₄Hf₄₆ oxide", "nominal_atomic_percent": {"Hf": 16.85, "O": 63.37, "Y": 19.78}, "how_its_cells_were_made": "The learned potential PET-MAD-S 1.6 cooled 6 melts of about 101 atoms (starting temperature 4400 to 4500 K) at 96 to 300 K/ps, with its pressure corrected to DFT's, to 45% of their starting temperature, and then to 300 K in a few ps. VASP, in r²SCAN+rVV10 without spin, then relaxed each glass's atoms and volume at 0 K. Springs kept the hot anions from pairing. So fast a quench leaves more disorder than a real glass has, and the composition may really crystallise or unmix.", "cells": 6, "density": {"method": "The volume that VASP's r²SCAN+rVV10 gave after the learned potential's quench.", "known_error": "It was 4% from the measured density (root mean square) in 45 oxide glasses and dense films.", "g_per_cm3": 7.08}, "thermal_conductivity": {"method": "Calculated by the harmonic theory of Allen and Feldman, in r²SCAN+rVV10 without spin, by our plane-wave PAW DFT code. That relaxed each cell's atoms again at its volume, to 0.003 eV/Å, and found its force constants by perturbation theory, at 500 eV and Γ. They were interpolated to 4×4×4 wavevectors, with the long-ranged forces of the Born charges. A mode's diffusivity sums its couplings to the others by the heat flux, and we gave that sum's delta function a Gaussian's standard deviation of 1 to 1.1 meV, which is four spacings of the lower half of the modes. The modes have Bose–Einstein statistics, and the structure is frozen at every temperature. Anharmonicity, the long free paths of sound waves, any electrons' heat and a film's interfaces are left out.", "known_error": "It usually reads low, and it failed its check on films. For about 55 bulk oxide glasses at room temperature, it gave a median 0.8 of the measured value, and 0.65 to 1.1 for eight in ten. About a quarter of those were measured as diffusivities, which we multiplied by our own heat capacities. For 19 oxide and nitride films the median was 0.8 too, but that range was 0.5 to 1.6, and it predicted the changes between one laboratory's films no better than assuming none. In–Zn and In–Ga–Zn oxides read 0.45 to 0.75, and no oxide of Hf or Zr could be checked. Other temperatures are nearly unchecked, and the cold values can be much lower still, as Si₃N₄'s was at 100 K.", "numerical_tests": "In tests on three to fourteen oxide cells each, other k-points, a higher cutoff or HSE06 moved the value at 300 K by under 2%. Twice the atoms moved Al₂O₃'s by 2%, and SiO₂'s by −1 ± 8%. VASP's force constants, with our own sum, agreed within 3% in two cells.", "at_300_k_w_per_m_k": 0.844, "its_standard_error_over_the_cells": 0.01, "by_cell_at_300_k_w_per_m_k": {"1": 0.853, "2": 0.83, "3": 0.892, "4": 0.831, "5": 0.818, "6": 0.841}, "thermal_diffusivity_at_300_k_mm2_per_s": 0.352, "by_temperature_w_per_m_k": {"100 K": 0.435, "150 K": 0.597, "200 K": 0.712, "250 K": 0.79, "300 K": 0.844, "400 K": 0.909, "500 K": 0.944, "600 K": 0.965}}, "minimum_thermal_conductivity": {"method": "Cahill and Pohl's formula, for comparison, with the speeds of sound from Voigt's averages of VASP's r²SCAN+rVV10 elastic constants. For those a learned potential proposed how the ions follow a strain.", "known_error": "For about 75 oxides and nitrides, the value at 300 K was a median 1.0 times the measured one, and 0.7 to 1.6 for eight in ten. Such cells' Young's moduli average about a fifth under the measured ones, so the speeds are probably a tenth low.", "longitudinal_and_transverse_speeds_km_per_s": [5.02, 2.64], "at_300_k_w_per_m_k": 0.91, "at_high_temperature_w_per_m_k": 1.0}, "thermodynamics": {"method": "Our harmonic sums over the same r²SCAN+rVV10 modes of our DFT code, at constant volume.", "known_error": "They weren't checked against measurements. They leave out anharmonicity, expansion, the glass transition and the configurational entropy.", "heat_capacity_j_per_g_k": {"100 K": 0.145, "150 K": 0.217, "200 K": 0.272, "250 K": 0.311, "300 K": 0.339, "400 K": 0.373, "500 K": 0.392, "600 K": 0.403}, "vibrational_entropy_at_300_k_j_per_k_and_mole_of_atoms": 21.1, "zero_point_energy_mev_per_atom": 62.8}, "vibrations": {"method": "Our sums over the same harmonic r²SCAN+rVV10 modes and Allen–Feldman diffusivities of our DFT code, with the cells pooled. A participation ratio is 1 where all atoms share a mode's energy equally.", "known_error": "They weren't checked against measurements. In four cells of various glasses, VASP's wavenumbers agreed within about 5 cm⁻¹ (root mean square). So small a cell describes the lowest band poorly, and overstates a localised mode's participation ratio.", "columns": ["per cent of the modes", "their mean diffusivity in mm²/s", "per cent of the conductivity at 300 K", "their mean participation ratio at Γ", "per cent of the infrared intensity at Γ, by the Born charges of every cell"], "by_wavenumber_per_cm": {"0 to 50": [1.8, 0.87, 5.7, 0.2, 0.3], "50 to 100": [7.9, 0.515, 14.5, 0.26, 0.9], "100 to 150": [10.8, 0.422, 16.1, 0.29, 2.0], "150 to 200": [9.5, 0.389, 12.7, 0.34, 3.7], "200 to 250": [9.1, 0.329, 9.8, 0.37, 7.9], "250 to 300": [8.3, 0.271, 7.1, 0.38, 13.5], "300 to 350": [7.8, 0.292, 6.8, 0.36, 19.3], "350 to 400": [7.9, 0.315, 6.9, 0.33, 16.3], "400 to 450": [7.6, 0.299, 5.9, 0.32, 10.8], "450 to 500": [7.0, 0.285, 4.8, 0.32, 8.3], "500 to 550": [6.2, 0.273, 3.7, 0.28, 6.5], "550 to 600": [5.0, 0.27, 2.7, 0.27, 4.7], "600 to 650": [3.9, 0.247, 1.7, 0.25, 2.9], "650 to 700": [3.0, 0.236, 1.1, 0.19, 1.4], "700 to 750": [2.5, 0.125, 0.5, 0.13, 0.9], "750 to 800": [1.4, 0.043, 0.1, 0.06, 0.7], "800 to 850": [0.3, 0.007, 0.0, 0.03, 0.1]}}, "dielectric_response": {"method": "Perturbation theory in r²SCAN+rVV10 by our DFT code, on a shifted 2×2×2 mesh, with the ions' part from the harmonic modes at Γ. One soft mode can dominate that part in a cell, so these are medians over every cell.", "known_error": "These weren't themselves checked against measurements. In 356 oxide cells both constants were a median 2% above those of a method in VASP, whose static constant erred by about 25% against measured oxides. That one was 1.6 to 1.8 times too high for five of nine films with much La or Zr, and only 0.4 to 0.6 of the four highest measured constants, those of Nb₂O₅, SrTa₂O₆, LaLuO₃ and a bismuth borate.", "electronic_dielectric_constant": 4.05, "static_dielectric_constant": 19.5, "mean_born_charges_e": {"Hf": 4.81, "O": -2.46, "Y": 3.79}}, "notes_on_the_results": {"remarks": ["1 of the 6 melts showed Bragg peaks at first, and ended amorphous only when cooled again, faster."]}, "run_times": ["r²SCAN+rVV10 relaxation, perturbation theory with a field and Allen–Feldman sums in our DFT code, 6 runs (101 atoms): 593 to 784 s each on 16 vCPUs (AMD EPYC)."]}